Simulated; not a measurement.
{"series": "Wet etching by NH₂OH, by its O, with 3 further water molecules: Si–OSiH₃, with F or OSiH₃ on the centre", "what_changes": "the number of OSiH₃ groups on the centre", "about": "These values are gathered from the members' own records, and the series may have further members that aren't given here. A pair of members is compared in the methods that have both. The methods disagree on it if two put it in opposite orders, each by more than any stated margin, and it's otherwise too close to tell if one is within that margin. Signs are counted likewise. A percentage is null where the mean size is within the margin. Agreement between methods doesn't show that they're right.", "quantities": [{"quantity": "the free-energy barrier at 25 °C, in kJ/mol, as the largest rise from the separate reactants, their complex or an intermediate", "methods_and_checks": ["Each cluster is a free molecule, whose name gives the bond that breaks after a dash, or as atoms 1 and 2 of its SMILES, and one step's rate isn't a film's etch rate. The functionals' values are def2-TZVPD single points by PySCF 2.15.1, in SMD water unless another continuum is named, on B3LYP-D4's structures, which a learned potential proposed, and with B3LYP-D4's vibrations. Any CCSD(T) is Psi4 1.11's DLPNO, with MP2's correction to the basis limit and ωB97M-V's solvation. The separate reactants are the cluster alone, and the etchant with its waters, each at 1 mol/L but for water, which is pure. Every method's barrier is along the path whose top is the lowest found by ωB97M-V, though it may start from a minimum beside that path, and every method's highest free energy is on that same path, which needn't be the lowest by the other methods. These calculations missed their check against measurements. ωB97M-V's barriers are 13 kJ/mol (17%) off on average for molecules in water, and order 49 of 53 clearly different pairs rightly, but its differences are about as far off as the measured ones are large. Against films' etch rates it's 27 kJ/mol (30%) off for Si, Ge and their compounds, and 44 (54%) too low for metals' oxides. It orders only 24 of 35 clear pairs of films rightly, and wrongly makes nitride faster than silica in dilute HF, and Ge slower than Si in H₂O₂."], "members": [{"member": "SiF₃–OSiH₃", "note": "Associative.", "ωB97M-V": 37.0, "PBE0-D3(BJ)": 38.1, "r²SCAN-D4": 35.8, "LC-ωPBE-D3(BJ)": 38.5, "CCSD(T)": 50.4, "ωB97M-V in C-PCM": 42.0}, {"member": "Si(OSiH₃)F₂–OSiH₃", "note": "Associative.", "ωB97M-V": 49.5, "PBE0-D3(BJ)": 51.9, "r²SCAN-D4": 42.1, "LC-ωPBE-D3(BJ)": 45.1, "ωB97M-V in C-PCM": 63.0}, {"member": "Si(OSiH₃)₂F–OSiH₃", "note": "Associative.", "ωB97M-V": 72.7, "PBE0-D3(BJ)": 78.3, "r²SCAN-D4": 71.1, "LC-ωPBE-D3(BJ)": 76.0, "ωB97M-V in C-PCM": 81.8}], "agreement": {"margin": 4.0, "all methods": {"on_each_member's_sign": {"agree": 3, "disagree": 0}, "on_each_pair's_order": {"agree": 3, "disagree": 0}}, "PBE0-D3(BJ) against ωB97M-V": {"on_each_member's_sign": {"agree": 3, "disagree": 0}, "on_each_pair's_order": {"agree": 3, "disagree": 0}, "mean_difference": 3.03, "mean_absolute_difference_as_percent_of_the_mean_size": 5.7, "mean_absolute_difference_in_changes_between_members_as_percent_of_their_mean_size": 12.6}, "r²SCAN-D4 against ωB97M-V": {"on_each_member's_sign": {"agree": 3, "disagree": 0}, "on_each_pair's_order": {"agree": 3, "disagree": 0}, "mean_difference": -3.4, "mean_absolute_difference_as_percent_of_the_mean_size": 6.4, "mean_absolute_difference_in_changes_between_members_as_percent_of_their_mean_size": 17.4}, "LC-ωPBE-D3(BJ) against ωB97M-V": {"on_each_member's_sign": {"agree": 3, "disagree": 0}, "on_each_pair's_order": {"agree": 3, "disagree": 0}, "mean_difference": 0.133, "mean_absolute_difference_as_percent_of_the_mean_size": 5.8, "mean_absolute_difference_in_changes_between_members_as_percent_of_their_mean_size": 21.6}, "ωB97M-V in C-PCM against ωB97M-V": {"on_each_member's_sign": {"agree": 3, "disagree": 0}, "on_each_pair's_order": {"agree": 3, "disagree": 0}, "mean_difference": 9.2, "mean_absolute_difference_as_percent_of_the_mean_size": 17.3, "mean_absolute_difference_in_changes_between_members_as_percent_of_their_mean_size": 23.8}}}, {"quantity": "the path's highest free energy above the separate reactants at 25 °C, in kJ/mol", "methods_and_checks": ["Each cluster is a free molecule, whose name gives the bond that breaks after a dash, or as atoms 1 and 2 of its SMILES, and one step's rate isn't a film's etch rate. The functionals' values are def2-TZVPD single points by PySCF 2.15.1, in SMD water unless another continuum is named, on B3LYP-D4's structures, which a learned potential proposed, and with B3LYP-D4's vibrations. Any CCSD(T) is Psi4 1.11's DLPNO, with MP2's correction to the basis limit and ωB97M-V's solvation. The separate reactants are the cluster alone, and the etchant with its waters, each at 1 mol/L but for water, which is pure. Every method's barrier is along the path whose top is the lowest found by ωB97M-V, though it may start from a minimum beside that path, and every method's highest free energy is on that same path, which needn't be the lowest by the other methods. These calculations missed their check against measurements. ωB97M-V's barriers are 13 kJ/mol (17%) off on average for molecules in water, and order 49 of 53 clearly different pairs rightly, but its differences are about as far off as the measured ones are large. Against films' etch rates it's 27 kJ/mol (30%) off for Si, Ge and their compounds, and 44 (54%) too low for metals' oxides. It orders only 24 of 35 clear pairs of films rightly, and wrongly makes nitride faster than silica in dilute HF, and Ge slower than Si in H₂O₂."], "members": [{"member": "SiF₃–OSiH₃", "ωB97M-V": 26.7, "PBE0-D3(BJ)": 29.4, "r²SCAN-D4": 23.5, "LC-ωPBE-D3(BJ)": 29.2, "CCSD(T)": 38.6, "ωB97M-V in C-PCM": 37.2}, {"member": "Si(OSiH₃)F₂–OSiH₃", "ωB97M-V": 49.5, "PBE0-D3(BJ)": 51.9, "r²SCAN-D4": 39.8, "LC-ωPBE-D3(BJ)": 45.1, "ωB97M-V in C-PCM": 63.0}, {"member": "Si(OSiH₃)₂F–OSiH₃", "ωB97M-V": 72.7, "PBE0-D3(BJ)": 78.3, "r²SCAN-D4": 71.1, "LC-ωPBE-D3(BJ)": 76.0, "ωB97M-V in C-PCM": 81.8}], "agreement": {"margin": 4.0, "all methods": {"on_each_member's_sign": {"agree": 3, "disagree": 0}, "on_each_pair's_order": {"agree": 3, "disagree": 0}}, "PBE0-D3(BJ) against ωB97M-V": {"on_each_member's_sign": {"agree": 3, "disagree": 0}, "on_each_pair's_order": {"agree": 3, "disagree": 0}, "mean_difference": 3.57, "mean_absolute_difference_as_percent_of_the_mean_size": 7.2, "mean_absolute_difference_in_changes_between_members_as_percent_of_their_mean_size": 7.0}, "r²SCAN-D4 against ωB97M-V": {"on_each_member's_sign": {"agree": 3, "disagree": 0}, "on_each_pair's_order": {"agree": 3, "disagree": 0}, "mean_difference": -4.83, "mean_absolute_difference_as_percent_of_the_mean_size": 9.7, "mean_absolute_difference_in_changes_between_members_as_percent_of_their_mean_size": 17.6}, "LC-ωPBE-D3(BJ) against ωB97M-V": {"on_each_member's_sign": {"agree": 3, "disagree": 0}, "on_each_pair's_order": {"agree": 3, "disagree": 0}, "mean_difference": 0.467, "mean_absolute_difference_as_percent_of_the_mean_size": 6.9, "mean_absolute_difference_in_changes_between_members_as_percent_of_their_mean_size": 16.7}, "ωB97M-V in C-PCM against ωB97M-V": {"on_each_member's_sign": {"agree": 3, "disagree": 0}, "on_each_pair's_order": {"agree": 3, "disagree": 0}, "mean_difference": 11.0, "mean_absolute_difference_as_percent_of_the_mean_size": 22.2, "mean_absolute_difference_in_changes_between_members_as_percent_of_their_mean_size": 9.6}}}, {"quantity": "the free energy of the whole reaction with the neutral reagent, between separate molecules with no explicit water at 25 °C, in kJ/mol", "methods_and_checks": ["Each cluster is a free molecule, whose name gives the bond that breaks after a dash, or as atoms 1 and 2 of its SMILES, and one step's rate isn't a film's etch rate. The functionals' values are def2-TZVPD single points by PySCF 2.15.1, in SMD water unless another continuum is named, on B3LYP-D4's structures, which a learned potential proposed, and with B3LYP-D4's vibrations. Any CCSD(T) is Psi4 1.11's DLPNO, with MP2's correction to the basis limit and ωB97M-V's solvation. The separate reactants are the cluster alone, and the etchant with its waters, each at 1 mol/L but for water, which is pure.", "Against eight measured equilibria, ωB97M-V's net reactions are 28 kJ/mol (109%) too favourable for the four in which HF replaces a borate's OH, and 6 (47%) off on average for the rest."], "members": [{"member": "SiF₃–OSiH₃", "ωB97M-V": 19.6, "PBE0-D3(BJ)": 21.8, "r²SCAN-D4": 17.4, "LC-ωPBE-D3(BJ)": 24.5, "CCSD(T)": 20.9, "ωB97M-V in C-PCM": 22.7}, {"member": "Si(OSiH₃)F₂–OSiH₃", "ωB97M-V": 22.0, "PBE0-D3(BJ)": 25.0, "r²SCAN-D4": 20.4, "LC-ωPBE-D3(BJ)": 27.2, "CCSD(T)": 23.5, "ωB97M-V in C-PCM": 25.2}, {"member": "Si(OSiH₃)₂F–OSiH₃", "ωB97M-V": 19.2, "PBE0-D3(BJ)": 22.7, "r²SCAN-D4": 18.4, "LC-ωPBE-D3(BJ)": 24.5, "CCSD(T)": 20.9, "ωB97M-V in C-PCM": 22.9}], "agreement": {"margin": 4.0, "all methods": {"on_each_member's_sign": {"agree": 3, "disagree": 0}, "on_each_pair's_order": {"agree": 0, "disagree": 0, "too_close_to_tell": 3}}, "PBE0-D3(BJ) against ωB97M-V": {"on_each_member's_sign": {"agree": 3, "disagree": 0}, "on_each_pair's_order": {"agree": 0, "disagree": 0, "too_close_to_tell": 3}, "mean_difference": 2.9, "mean_absolute_difference_as_percent_of_the_mean_size": 14.3, "mean_absolute_difference_in_changes_between_members_as_percent_of_their_mean_size": null}, "r²SCAN-D4 against ωB97M-V": {"on_each_member's_sign": {"agree": 3, "disagree": 0}, "on_each_pair's_order": {"agree": 0, "disagree": 0, "too_close_to_tell": 3}, "mean_difference": -1.53, "mean_absolute_difference_as_percent_of_the_mean_size": 7.6, "mean_absolute_difference_in_changes_between_members_as_percent_of_their_mean_size": null}, "LC-ωPBE-D3(BJ) against ωB97M-V": {"on_each_member's_sign": {"agree": 3, "disagree": 0}, "on_each_pair's_order": {"agree": 0, "disagree": 0, "too_close_to_tell": 3}, "mean_difference": 5.13, "mean_absolute_difference_as_percent_of_the_mean_size": 25.3, "mean_absolute_difference_in_changes_between_members_as_percent_of_their_mean_size": null}, "CCSD(T) against ωB97M-V": {"on_each_member's_sign": {"agree": 3, "disagree": 0}, "on_each_pair's_order": {"agree": 0, "disagree": 0, "too_close_to_tell": 3}, "mean_difference": 1.5, "mean_absolute_difference_as_percent_of_the_mean_size": 7.4, "mean_absolute_difference_in_changes_between_members_as_percent_of_their_mean_size": null}, "ωB97M-V in C-PCM against ωB97M-V": {"on_each_member's_sign": {"agree": 3, "disagree": 0}, "on_each_pair's_order": {"agree": 0, "disagree": 0, "too_close_to_tell": 3}, "mean_difference": 3.33, "mean_absolute_difference_as_percent_of_the_mean_size": 16.4, "mean_absolute_difference_in_changes_between_members_as_percent_of_their_mean_size": null}}}]}